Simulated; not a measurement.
{"formula": "Tl2ZnCl4", "space_group": "P2_1/m", "property": "electric field gradients and quadrupole couplings", "method": {"name": "r²SCAN+rVV10", "program": "dft", "known_error": "In our tests on 74 crystals, 83 quadrupole couplings of various elements lay typically 10% from the measured ones, and within 25% four times in five, though small ones can be far off."}, "notes": ["The gradients are for atoms at rest. Vzz is the tensor's principal value of largest size. A coupling is the size of eQVzz/h, for the isotope's tabulated quadrupole moment Q (Stone, IAEA, INDC(NDS)-0833, 2021). A site's number counts its element's sites in the structure's order.", "Spin–orbit coupling is left out, which can move the gradients at and beside Tl. In our tests it moved some heavy elements' by next to nothing, and Bi's in Bi₂Se₃ by over half.", "We haven't compared a gradient at Tl1 and Tl2 with measurement, so the known error doesn't cover it.", "The remaining notes are on the crystal's structure and ground state.", "Without spin–orbit coupling, the gap in r²SCAN+rVV10 of a halide of Tl or Pb is typically about 10% too narrow.", "With spin–orbit coupling a gap in r²SCAN+rVV10 is usually too narrow, so it needn't be nearer the real one than the gap without."], "structure": {"cell": {"a": 6.57, "b": 6.9, "c": 9.13, "beta": 110.52}, "sites": [["Tl", "2e", 0.1876, 0.25, 0.028], ["Tl", "2e", 0.3138, 0.25, 0.5897], ["Zn", "2e", 0.8052, 0.25, 0.2238], ["Cl", "2e", 0.5685, 0.25, 0.3503], ["Cl", "2e", 0.636, 0.25, 0.9591], ["Cl", "4f", -0.0306, 0.0074, 0.7085]], "relaxed_in": "r²SCAN+rVV10", "starting_structure": "a calculated one from the Open Quantum Materials Database"}, "values": {"sites": {"Tl1": {"Vzz_1e21_V_per_m2": -8.21, "asymmetry": 0.69}, "Tl2": {"Vzz_1e21_V_per_m2": -2.85, "asymmetry": 0.12}, "Zn": {"Vzz_1e21_V_per_m2": -0.99, "asymmetry": 0.53, "isotope": "67Zn", "quadrupole_coupling_size_MHz": 2.92, "highest_NQR_line_MHz": 0.836}, "Cl1": {"Vzz_1e21_V_per_m2": 10.4, "asymmetry": 0.1, "Vzz_axis": "towards a neighbouring Zn", "isotope": "35Cl", "quadrupole_coupling_size_MHz": 20.6, "highest_NQR_line_MHz": 10.3}, "Cl2": {"Vzz_1e21_V_per_m2": 9.01, "asymmetry": 0.22, "Vzz_axis": "towards a neighbouring Zn", "isotope": "35Cl", "quadrupole_coupling_size_MHz": 17.8, "highest_NQR_line_MHz": 8.97}, "Cl3": {"Vzz_1e21_V_per_m2": 7.26, "asymmetry": 0.19, "Vzz_axis": "towards a neighbouring Zn", "isotope": "35Cl", "quadrupole_coupling_size_MHz": 14.4, "highest_NQR_line_MHz": 7.22}}}, "ground_state": {"method": "r²SCAN+rVV10", "program": "dft", "energy_above_hull_meV_per_atom": 0, "magnetic_order": "none"}, "notes_on_the_results": {"notes": ["By Löwdin's projections, Cl1's p orbital along the axis of Vzz holds 1.77 electrons, and the two across it 1.89 each on average; Cl2's p orbital along the axis of Vzz holds 1.79 electrons, and the two across it 1.88 each on average; Cl3's p orbital along the axis of Vzz holds 1.81 electrons, and the two across it 1.86 each on average. These counts move charge from anions to cations, so they compare only between sites with like neighbours, and to about 0.03 electron. In our tests an imbalance of under 0.2 electron followed the gradient poorly."]}, "run_times": {"this_property": ["r²SCAN+rVV10 single point with electric field gradients (14 atoms, 96 k-points): 10 s on 16 vCPUs (Intel Xeon).", "r²SCAN+rVV10 single point (14 atoms, 96 k-points): 15 s on 16 vCPUs (Intel Xeon).", "Together these used 6.7 vCPU-minutes."]}}